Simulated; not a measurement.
{"formula": "Y3Mg3PdCu2", "space_group": "P-62m", "property": "Bader charges", "method": {"name": "r²SCAN, with Bader's analysis of the density", "program": "our DFT code", "known_error": "In our tests on over 100 crystals, our DFT code's and VASP's mean charges of an element differed by 0.01 e in the median, and by about 0.3 e at most, in perchlorates, where our DFT code's match a calculation with all the electrons."}, "notes": ["A Bader charge is not an oxidation state: in a salt it's usually smaller, and in an alloy it also counts how the atoms share the space.", "Our own script averages the atoms' charges, and gives any maximum of the density on a bond between two like atoms of a non-metal or metalloid to those atoms.", "Electrons between the atoms, as in an electride, count as an atom's unless the density has a maximum there."], "values": {"mean_charges_e": {"Y": 1.51, "Mg": 1.28, "Pd": -3.4, "Cu": -2.49}, "mean_basin_volumes_Å3": {"Y": 18.2, "Mg": 8.7, "Pd": 42.9, "Cu": 35.1}}, "structure": {"cell": {"a": 7.428, "c": 4.053}, "sites": [["Y", "3f", 0.4135, 0, 0], ["Mg", "3g", 0.7571, 0, 0.5], ["Pd", "1a", 0, 0, 0], ["Cu", "2d", "1/3", "2/3", 0.5]], "relaxed_in": "r²SCAN", "starting_structure": "a calculated one from the Open Quantum Materials Database"}, "ground_state": {"method": "r²SCAN", "program": "our DFT code", "energy_above_hull_meV_per_atom": 18, "magnetic_order": "none"}, "run_times": {"this_property": ["Our DFT code, r²SCAN single point with Bader charges (9 atoms, 588 k-points): 46 s on 4 vCPUs (Intel Xeon)."]}}